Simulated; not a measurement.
{"material": "Ir(111) on Ti-ended Ti₂AlC(0001) (211 MAX structure)", "family": "metal films on ceramics with which they would react", "design": {"metal": "Ir(111)", "substrate": "Ti2AlC(0001):Ti"}, "interface": "Ir(111) on Ti-ended Ti₂AlC(0001) (211 MAX structure)", "metal_structure": "fcc", "model": "A clean film on a clean face, at 0 K. It is strained to a common cell with at least six of its atoms to a layer, and never to a smaller one or a multiple of that, even where the two lattices match, so it usually meets the face at many different sites. The work of adhesion is the work to part them, or twice the metal's surface energy if that is less. The contact angle follows from it by the Young–Dupré equation.", "method": "r²SCAN+rVV10 with PAW at 450 eV, in the DFT code. The learned potential PET-MAD searched for the face's reconstruction and the film's placing, and DFT relaxed the lowest that it found, with the ceramic's lower half held and the film's outer layers rigid. There is no dipole correction. Each material's crystal and surface energy, and an insulator's band edges, were calculated once beforehand, and aren't among this design's timed runs.", "check_against_measurements": {"summary": "This method failed its check. On 45 pairs that would react, changes in the work of adhesion were 1.3 J/m² from those of liquid drops, mostly read at second hand, where 0.45 was allowed and predicting none gives 0.94. Under half of the large changes had the right sign. The drops' works were divided by 0.78, for temperature. A real drop lies on the products of its reaction, while this film lies on the unreacted crystal. The angle was not scored, and the height and any barrier are unchecked.", "properties": {}}, "warnings": ["This face's ending names its highest atoms, or an ionic crystal's highest cation, which needn't make up its whole outer plane."], "work_of_adhesion_J_per_m2": 5.81, "work_to_part_J_per_m2": 6.28, "work_to_part_before_sides_relax_J_per_m2": 6.51, "work_to_part_by_PET_MAD_J_per_m2": 5.63, "given_back_as_sides_relax_J_per_m2": {"film": 0.16, "ceramic": 0.07}, "contact_angle_degrees": 0, "metal_surface_energy_J_per_m2": 2.91, "ceramic_surface_energy_mean_of_both_faces_J_per_m2": 2.33, "first_layer_above_highest_ceramic_atom_angstrom": 2.24, "first_layer_to_nearest_ceramic_atom": {"Ir–Al": {"least_angstrom": 6.94, "mean_angstrom": 6.96, "film_atoms": 9, "film_atoms_near_the_least": 9, "near_means_within_angstrom": 0.35}, "Ir–Ti": {"least_angstrom": 2.45, "mean_angstrom": 2.56, "film_atoms": 9, "film_atoms_near_the_least": 9, "near_means_within_angstrom": 0.35}, "Ir–C": {"least_angstrom": 3.46, "mean_angstrom": 3.62, "film_atoms": 9, "film_atoms_near_the_least": 9, "near_means_within_angstrom": 0.35}}, "in_the_top_angstrom_of_a_cell_of_the_bare_face": "1 Ti", "area_angstrom2": 56.4, "film_principal_strains": [-0.0081, -0.0081], "angle_as_laid_between_film_shortest_in_plane_bond_and_face_shortest_repeat_degrees": 19.1, "k_mesh": [4, 4, 1], "crystals": ["Ti₂AlC is indexed in P63/mmc, with a = 3.049 Å, c = 13.687 Å, as DFT relaxed it. It started from the Materials Project's entry mp-12990, which PET-MAD relaxed first."], "structure_relaxed_by_PET_MAD": {"cell_angstrom": [[1.525, -7.923, 0.0], [7.624, -2.641, 0.0], [0.0, 0.0, 31.354]], "elements": ["Al", "Al", "Al", "Al", "Al", "Al", "Al", "Ti", "Ti", "Ti", "Ti", "Ti", "Ti", "Ti", "C", "C", "C", "C", "C", "C", "C", "Ti", "Ti", "Ti", "Ti", "Ti", "Ti", "Ti", "Al", "Al", "Al", "Al", "Al", "Al", "Al", "Ti", "Ti", "Ti", "Ti", "Ti", "Ti", "Ti", "C", "C", "C", "C", "C", "C", "C", "Ti", "Ti", "Ti", "Ti", "Ti", "Ti", "Ti", "Ir", "Ir", "Ir", "Ir", "Ir", "Ir", "Ir", "Ir", "Ir", "Ir", "Ir", "Ir", "Ir", "Ir", "Ir", "Ir", "Ir", "Ir", "Ir", "Ir", "Ir", "Ir", "Ir", "Ir", "Ir", "Ir", "Ir", "Ir", "Ir", "Ir", "Ir", "Ir", "Ir", "Ir", "Ir", "Ir"], "positions_angstrom": [[4.574, -6.162, 5.5], [1.524, -6.162, 5.5], [3.049, -3.521, 5.5], [7.623, -6.162, 5.5], [1.524, -0.88, 5.5], [6.098, -3.521, 5.5], [6.098, -8.803, 5.5], [6.098, -7.042, 7.73], [3.049, -7.042, 7.73], [4.574, -4.402, 7.73], [1.524, -4.402, 7.73], [3.049, -1.761, 7.73], [7.623, -4.402, 7.73], [7.623, -9.683, 7.73], [7.623, -7.923, 8.892], [4.574, -7.923, 8.892], [6.098, -5.282, 8.892], [3.049, -5.282, 8.892], [4.574, -2.641, 8.892], [1.524, -2.641, 8.892], [7.623, -2.641, 8.892], [4.574, -6.162, 10.03], [1.525, -6.162, 10.03], [3.049, -3.521, 10.03], [7.624, -6.162, 10.03], [1.525, -0.88, 10.03], [6.099, -3.521, 10.03], [6.099, -8.803, 10.03], [6.106, -7.043, 12.308], [3.049, -7.04, 12.3], [4.572, -4.4, 12.307], [1.522, -4.395, 12.308], [3.054, -1.76, 12.306], [7.618, -4.408, 12.306], [7.624, -9.686, 12.306], [4.577, -6.166, 14.58], [1.527, -6.163, 14.581], [3.05, -3.51, 14.58], [7.624, -6.167, 14.595], [1.526, -0.887, 14.578], [6.09, -3.539, 14.58], [6.12, -8.814, 14.58], [7.659, -7.927, 15.75], [4.577, -7.931, 15.693], [6.083, -5.318, 15.748], [3.048, -5.285, 15.704], [4.582, -2.647, 15.73], [1.51, -2.616, 15.742], [9.154, -10.571, 15.693], [6.102, -7.134, 16.897], [3.058, -7.049, 16.906], [4.553, -4.403, 16.93], [1.593, -4.346, 16.9], [3.065, -1.749, 16.927], [7.548, -4.37, 16.903], [7.651, -9.709, 16.928], [12.257, -13.625, 19.099], [9.776, -12.691, 19.252], [14.863, -14.383, 19.104], [11.736, -10.882, 19.114], [9.222, -10.024, 19.114], [14.217, -11.742, 19.13], [12.769, -16.206, 19.124], [10.181, -15.352, 19.267], [15.312, -17.005, 19.268], [13.302, -14.716, 21.435], [10.757, -13.87, 21.461], [15.837, -15.564, 21.464], [12.755, -12.1, 21.436], [10.241, -11.195, 21.433], [15.294, -12.938, 21.436], [13.778, -17.349, 21.436], [11.246, -16.496, 21.437], [16.294, -18.242, 21.467], [14.296, -15.893, 23.64], [11.754, -15.012, 23.64], [9.213, -14.132, 23.64], [13.787, -13.252, 23.64], [11.246, -12.372, 23.64], [8.705, -11.491, 23.64], [13.279, -10.611, 23.64], [10.738, -9.731, 23.64], [8.197, -8.85, 23.64], [12.262, -13.545, 25.854], [9.721, -12.665, 25.854], [14.804, -14.426, 25.854], [11.754, -10.904, 25.854], [9.213, -10.024, 25.854], [14.296, -11.785, 25.854], [12.771, -16.186, 25.854], [10.23, -15.306, 25.854], [15.312, -17.066, 25.854]]}, "structure_relaxed_by_DFT": {"cell_angstrom": [[1.525, -7.923, 0.0], [7.624, -2.641, 0.0], [0.0, 0.0, 31.354]], "elements": ["Al", "Al", "Al", "Al", "Al", "Al", "Al", "Ti", "Ti", "Ti", "Ti", "Ti", "Ti", "Ti", "C", "C", "C", "C", "C", "C", "C", "Ti", "Ti", "Ti", "Ti", "Ti", "Ti", "Ti", "Al", "Al", "Al", "Al", "Al", "Al", "Al", "Ti", "Ti", "Ti", "Ti", "Ti", "Ti", "Ti", "C", "C", "C", "C", "C", "C", "C", "Ti", "Ti", "Ti", "Ti", "Ti", "Ti", "Ti", "Ir", "Ir", "Ir", "Ir", "Ir", "Ir", "Ir", "Ir", "Ir", "Ir", "Ir", "Ir", "Ir", "Ir", "Ir", "Ir", "Ir", "Ir", "Ir", "Ir", "Ir", "Ir", "Ir", "Ir", "Ir", "Ir", "Ir", "Ir", "Ir", "Ir", "Ir", "Ir", "Ir", "Ir", "Ir", "Ir"], "positions_angstrom": [[4.574, -6.162, 5.5], [1.524, -6.162, 5.5], [3.049, -3.521, 5.5], [7.623, -6.162, 5.5], [1.524, -0.88, 5.5], [6.098, -3.521, 5.5], [6.098, -8.803, 5.5], [6.098, -7.042, 7.73], [3.049, -7.042, 7.73], [4.574, -4.402, 7.73], [1.524, -4.402, 7.73], [3.049, -1.761, 7.73], [7.623, -4.402, 7.73], [7.623, -9.683, 7.73], [7.623, -7.923, 8.892], [4.574, -7.923, 8.892], [6.098, -5.282, 8.892], [3.049, -5.282, 8.892], [4.574, -2.641, 8.892], [1.524, -2.641, 8.892], [7.623, -2.641, 8.892], [4.574, -6.162, 10.03], [1.525, -6.162, 10.03], [3.049, -3.521, 10.03], [7.624, -6.162, 10.03], [1.525, -0.88, 10.03], [6.099, -3.521, 10.03], [6.099, -8.803, 10.03], [6.109, -7.044, 12.314], [3.048, -7.042, 12.305], [4.57, -4.4, 12.31], [1.52, -4.393, 12.315], [3.055, -1.759, 12.31], [7.618, -4.412, 12.313], [7.624, -9.688, 12.311], [4.576, -6.163, 14.576], [1.522, -6.161, 14.578], [3.052, -3.509, 14.579], [7.622, -6.166, 14.607], [1.524, -0.888, 14.575], [6.087, -3.533, 14.578], [6.114, -8.815, 14.581], [7.655, -7.924, 15.752], [4.569, -7.935, 15.69], [6.082, -5.313, 15.746], [3.056, -5.284, 15.696], [4.58, -2.644, 15.73], [1.509, -2.616, 15.742], [9.15, -10.561, 15.69], [6.084, -7.138, 16.9], [3.054, -7.048, 16.883], [4.562, -4.402, 16.922], [1.604, -4.354, 16.903], [3.058, -1.759, 16.923], [7.547, -4.356, 16.905], [7.642, -9.701, 16.922], [12.262, -13.598, 19.142], [9.773, -12.687, 19.23], [14.845, -14.388, 19.14], [11.75, -10.869, 19.114], [9.23, -10.036, 19.116], [14.235, -11.752, 19.15], [12.755, -16.198, 19.113], [10.183, -15.341, 19.25], [15.319, -17.013, 19.25], [13.298, -14.72, 21.431], [10.754, -13.866, 21.448], [15.836, -15.568, 21.449], [12.755, -12.093, 21.43], [10.236, -11.198, 21.422], [15.301, -12.938, 21.429], [13.785, -17.349, 21.427], [11.246, -16.487, 21.426], [16.297, -18.242, 21.454], [14.293, -15.89, 23.632], [11.752, -15.009, 23.632], [9.211, -14.129, 23.632], [13.785, -13.249, 23.632], [11.244, -12.368, 23.632], [8.703, -11.488, 23.632], [13.277, -10.608, 23.632], [10.736, -9.728, 23.632], [8.195, -8.847, 23.632], [12.26, -13.542, 25.846], [9.719, -12.662, 25.846], [14.802, -14.422, 25.846], [11.752, -10.901, 25.846], [9.211, -10.021, 25.846], [14.293, -11.782, 25.846], [12.769, -16.183, 25.846], [10.228, -15.303, 25.846], [15.31, -17.063, 25.846]]}, "work_of_adhesion_is_capped": "The calculated work to part is larger than the metal's own work of cohesion, so the work of adhesion is the latter. The work to part is the interface's, and a margin of under about 0.1 J/m² doesn't settle which would break first.", "notes_on_the_results": {"warnings": ["The ceramic itself would cleave for less than the work of adhesion, at 4.66 J/m².", "By PET-MAD's energies of known phases, these two would react, by 0.50 eV an atom. This is their contact before any new phase has grown."]}, "run_times": ["search of a film's placings with PET-MAD (92 atoms): 41 s on 16 vCPUs (AMD EPYC).", "r²SCAN+rVV10 relaxation of a slab, 5 runs (36 to 92 atoms): 24 to 236 s each on 16 vCPUs (AMD EPYC, Intel Xeon)."]}